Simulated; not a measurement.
{"formula": "MnCoSn4", "space_group": "I4/m", "property": "magnetocrystalline anisotropy and orbital moments", "method": {"name": "r²SCAN with spin–orbit coupling, in the projected form, by second variation, summed by tetrahedra, without the spins' canting", "program": "dft", "known_error": "On 20 ferromagnetic metals in our tests, given their measured structures and orders, it had the measured easy direction for 16 and the anisotropy constant within a factor of two for 10, but another order can reverse its sign. r²SCAN has no unique form for spins that can tilt. On 60 random magnets with small cells, in the DFT code but with smearing, older PAW data and coarser k-meshes, the spin–orbit part in its multicollinear form, which we trust less, differed from the projected form's by a median of 21%, and had the other sign for 6."}, "notes": ["The remaining notes are on the crystal's structure and ground state.", "r²SCAN puts the magnetic metals Cr, Fe and Co too low in energy beside many of their compounds, so one that has been made can seem unstable, most of all where that element is among its competing phases. r²SCAN puts grey tin, the reference for Sn, about 0.1 eV per atom too far below white tin, the metal (against the real difference in Mehl et al., arXiv:2010.07168). So a metal's formation energy can be about 0.1 eV too high for each Sn atom, as our fit to measured intermetallics also finds, with a wide scatter. That changes its energy above the hull only where elemental Sn is a competing phase.", "r²SCAN can give a metal moments that are too large, or that the real one lacks, and can choose the wrong order."], "caution": "The crystal's structure or ground state is in some doubt; see the notes after the results.", "structure": {"cell": {"a": 6.48, "c": 11.56}, "sites": [["Mn", "2a", 0, 0, 0], ["Mn", "2b", 0, 0, 0.5], ["Co", "4e", 0, 0, 0.2337], ["Sn", "16i", 0.1581, 0.333, 0.3644]], "relaxed_in": "r²SCAN", "starting_structure": "a calculated one from the Alexandria database"}, "values": {"anisotropy_constant_MJ_per_m3": -0.86, "anisotropy_energy_meV_per_magnetic_atom": -0.33, "easy_plane_at_right_angles_to": "c", "direction_is_clear_of_the_k_point_error": true, "spin_magnetisation_T": 0.1, "orbital_moments_μB": {"spins along c": {"Mn1": 0.006, "Mn2": 0.01, "Co": 0.051}, "spins along a": {"Mn1": 0.029, "Mn2": 0.025, "Co": 0.067}}}, "ground_state": {"method": "r²SCAN", "program": "dft", "energy_above_hull_meV_per_atom": 136, "magnetic_order": "ferrimagnetic"}, "notes_on_the_results": {"notes": ["In the calculated order, spins are parallel out to 2.70 Å, and opposed in all of the Co–Mn2 pairs at 3.08 Å. An element's sites are numbered as they come in the structure. The real crystal's pattern can be another.", "Spin–orbit coupling is added to the collinear state by second variation. In r²SCAN the spin moments within atomic spheres are Mn1 3.88, Mn2 −3.75, Co 1.07 μB. The magnetic atoms are taken to be those of Mn1, Mn2 and Co.", "The spins lie in the plane at right angles to c. Along c they cost 0.327 meV per magnetic atom more, so K = −0.86 MJ/m³, to within about 0.02 from the k-points and how they are summed.", "In meV per magnetic atom, the energy along a less that along c is made of −0.338 from spin–orbit coupling in second variation with smearing, −0.001 from removing the smearing and +0.012 from the dipolar fields between the atoms (without a sample's shape). Half the change in each element's spin–orbit energy is Mn −0.143, Co −0.049, Sn −0.150. That splits what two elements cause together equally between them, and would add up to the first part if second order were exact.", "Orbital moments are means over a site's atoms, projected on orthogonalised (Löwdin) atomic orbitals, in second variation, and positive where parallel to the atom's spin.", "The anisotropy field 2|K|/M would be 21.9 T, but no field, magnetic hardness or energy product is given as a value where μ₀M is under 0.2 T.", "The dipolar part is summed over the spin density of the run without spin–orbit coupling. It leaves out each atom's field on itself, taking an atom to be all the points that lie nearest to it. With touching spheres as the atoms, it would be +0.011 meV per magnetic atom, in place of +0.012.", "In its projected form, r²SCAN sees the spin density only along the direction that is being tested, so a tilt of the spins away from that direction has no exchange field. Symmetry lets the spins cant when they lie along some of these directions. The projected form leaves out the energy of that canting, which can exceed the whole anisotropy, and reverse its sign.", "The finest k-mesh has 1,728 points. The directions' energies are summed on it by tetrahedra, which have no smearing but converge more slowly with the k-mesh. The density, the spin and orbital moments and the elements' shares have a Gaussian smearing of 0.1 eV. The PAW data and the cutoff, of 561 eV, are the defaults of the DFT code.", "The anisotropy is for 0 K, and includes the dipolar energy. We haven't tested the orbital moments against measurements. The anisotropy belongs to the distorted crystal, and can be quite different in space group I4/mcm, with which the relaxation began.", "The remaining notes are on the crystal's structure and ground state.", "The crystal's relaxation began in space group I4/mcm with 12 atoms in the primitive cell, and didn't keep that symmetry.", "Another structure of this formula, one from the Materials Project in space group I422, lies 10 meV per atom below the crystal.", "Against the structure on which the magnetic orders were first compared, the lowest one's relaxation strains the crystal by up to 2.1% and shifts atoms by up to 0.18 Å."]}, "run_times": {"this_property": ["r²SCAN single point (12 atoms, 6×6×6 k-mesh, spin-polarised): 46 s on 4 vCPUs (Intel Xeon).", "NumPy and SciPy, dipolar sum over the spin density: 8 s on 4 vCPUs (Intel Xeon).", "r²SCAN single point with force-theorem magnetic anisotropy, continued from the converged state (12 atoms, 6×6×6 k-mesh, 12×12×12 k-mesh for the non-self-consistent bands, spin-polarised): 6.4 min on 4 vCPUs (Intel Xeon).", "Together these used 29 vCPU-minutes."]}}